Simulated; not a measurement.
{"formula": "Y3AuIn2", "space_group": "P4/mmm", "property": "orbital make-up of the electronic states", "method": {"name": "r²SCAN, with Löwdin's projections of the states", "program": "our DFT code", "known_error": "In our tests on 61 crystals, our DFT code and VASP agreed within 0.05 eV on a centre and 1 point on a share nine times in ten, but another choice of orbitals often changes a share by 10 to 60% of itself, and typically moves a centre by 0.1 eV, or by 0.3 for an early metal's d and 0.7 for a metal's p."}, "notes": ["Our DFT code projects the states on free atoms' orbitals, made orthogonal by Löwdin's method, and our own script averages over energy, so counts and shares are approximate.", "A shell's centre is the mean energy of the middle 80% of its filled states, over all its element's atoms, and its marks are the means around their 10% and 90% points. Its count includes its share of the bonds, so a formally empty shell has one too.", "Energies are from the Fermi level, and states are counted down to −12 eV, or −17 for Y 4d, In 5s and In 5p. A shell may have gaps between its marks, so its centre is a mean and needn't be a level. Weight in a distant band can pull a mark far out, and the centre too.", "Densities of states are of both spins, and are converged to about 5%, except beside narrow peaks and in dips. Those at the Fermi level are averaged over about 0.1 eV, so beside a steep edge they take in its tail.", "The rest of the states lies in shells that aren't named, such as most elements' outer s, or in no orbital, as between the atoms. Most metals' empty p shells aren't projected on, so their neighbours' counts and shares take in part of that weight.", "The d shell of Y is wide enough to take in part of the neighbours' states, so its weight in the filled states and at the Fermi level can be too high.", "These states are calculated without spin–orbit coupling, which would split Au 5d and In 5p."], "structure": {"cell": {"a": 3.585, "c": 11.864}, "sites": [["Y", "1a", 0, 0, 0], ["Y", "2g", 0, 0, 0.3504], ["Au", "1d", 0.5, 0.5, 0.5], ["In", "2h", 0.5, 0.5, 0.1748]], "relaxed_in": "r²SCAN", "starting_structure": "a calculated one from the Alexandria database"}, "values": {"filled_shells": {"Y 4d": {"electrons_per_atom": 2.1, "centre_eV": -2.25, "lower_mark_eV": -5.6, "upper_mark_eV": -0.3}, "Au 5d": {"electrons_per_atom": 9.6, "centre_eV": -5.13, "lower_mark_eV": -5.7, "upper_mark_eV": -4.3}, "In 5s": {"electrons_per_atom": 1.2, "centre_eV": -5.81, "lower_mark_eV": -7.4, "upper_mark_eV": -3.1}, "In 5p": {"electrons_per_atom": 2.3, "centre_eV": -2.12, "lower_mark_eV": -5.4, "upper_mark_eV": -0.6}}, "states_at_the_fermi_level_per_eV_per_atom": 0.54, "mean_states_per_eV_per_atom_in_ranges_from_the_fermi_level": {"−1.5 to 0 eV": 0.57, "−0.3 to 0 eV": 0.56, "0 to 0.3 eV": 0.65, "0 to 1.5 eV": 0.89}, "shares_at_the_fermi_level_percent": {"Y 4d": 70, "In 5p": 17, "Au 5d": 3, "In 5s": 2, "the rest": 8}, "states_at_the_fermi_level_per_eV_per_atom_of_its_element": {"Y 4d": 0.76, "Au 5d": 0.097, "In 5s": 0.039, "In 5p": 0.28}}, "ground_state": {"method": "r²SCAN", "program": "our DFT code", "energy_above_hull_meV_per_atom": 29, "magnetic_order": "none"}, "repeats": [{"of": "the analysis of the shells", "report": ["Our own script projected VASP's r²SCAN states of our DFT code's structure on free atoms' orbitals, made orthogonal by Löwdin's method, so counts and shares are approximate.", "Filled states per atom, of the shells that this analysis covers, with their centre, and in brackets their mean energies around the 10% and the 90% mark: Y 4d, 2.1 electrons at −2.28 eV (−5.70 to −0.30); Au 5d, 9.6 electrons at −5.15 eV (−5.67 to −4.37); In 5s, 1.1 electrons at −5.75 eV (−7.33 to −2.92); In 5p, 2.2 electrons at −2.06 eV (−5.28 to −0.57).", "Energies are from the Fermi level, and states are counted down to −12 eV, or −17 for Y 4d, In 5s and In 5p. A shell may have gaps between its marks, and a little weight in a distant band can pull either one far out. The d shell of Y is wide enough to take in part of its neighbours' states, so its count can be too high."]}, {"of": "the analysis of the Fermi level", "report": ["Our own script projected VASP's r²SCAN states of our DFT code's structure on free atoms' orbitals, made orthogonal by Löwdin's method, so counts and shares are approximate.", "States at the Fermi level, per eV and per atom of each element: Y 4d 0.789, Au 5d 0.100, In 5s 0.042 and In 5p 0.283. So the states there are 69% Y 4d, 3% Au 5d, 2% In 5s, 17% In 5p and 9% in other orbitals. The d shell of Y is wide enough to take in part of its neighbours' states, so its share can be too high.", "All the states, of both spins, per eV and atom: 0.571 at the Fermi level. Below it they average 0.554 over 0.3 eV and 0.567 over 1.5 eV, and above it 0.638 and 0.891.", "Within 1.5 eV of the Fermi level, and averaged over about 0.1 eV, that density is highest (1.26) at +1.40 eV. It is lowest (0.48) at −0.40 eV."]}], "notes_on_the_results": {"notes": ["Within 1.5 eV of the Fermi level the density of states, per eV and atom and averaged over about 0.1 eV, is highest (1.26) at +1.40 eV. Within 1.5 eV of the Fermi level it is lowest (0.48) at −0.40 eV."]}, "run_times": {"this_property": ["Our DFT code, r²SCAN single point with density of states (6 atoms, 300 k-points, 1,944-point k-mesh for the density of states): 42 s on 4 vCPUs (AMD EPYC)."]}}